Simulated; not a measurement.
{"material": "amorphous Zr₂₉Y₂₇Cu₂₂Ti₂₂", "family": "amorphous metals", "design": {"base": "Cu", "second": "Ti", "second_percent": 22, "third": "Y", "third_percent": 27, "fourth": "Zr", "fourth_percent": 29}, "nominal_atomic_percent": {"Cu": 22.0, "Ti": 22.0, "Y": 27.0, "Zr": 29.0}, "method": "One cell of this glass, which learned potentials quenched from the melt and DFT then relaxed. One cell's values scatter about the glass's. So fast a quench leaves more disorder than a real glass has, and the composition may really crystallise or unmix. VASP then calculated the cells in r²SCAN at one k-point, without spin. A cell counts as relaxed if no force is over 0.15 eV/Å. For the moduli, our DFT code relaxed the atoms of this cell further, to a tolerance of 0.01 eV/Å, in r²SCAN at one k-point, at VASP's volume and with spin treated as in VASP. No atom moved by more than 0.15 Å. Our DFT code then relaxed the atoms again under each of six strains, at ±1%. A cell gives no moduli if an atom then moves by over 0.15 Å. One k-point is coarse for a metal, so a finer mesh could move the moduli either way. The moduli are Voigt's averages, an upper bound. Neighbours are counted within the mean of their solid-angle shells, and their means are over the atoms. The mean bond length averages each kind of bond's median. The formation energy is from the elements' crystals and molecules, whose runs had their own cutoff and k-meshes, with no correction.", "check_against_measurements": {"summary": "Against measurements on amorphous metals, this method's mean error, and its root-mean-square error in a change, were: density 3% high and 9% (31 cases); Young's modulus 9% low and 17% (58 cases, and 2 with no value). Over amorphous materials of all sorts, they were 1% high and 2% for 50 bond lengths, and 1% high and 13% for 53 coordination numbers. No formation energy or thermal conductivity was compared. Magnetisations were compared almost only for alloys rich in Fe, Co and Ni. The spins start parallel, so a dilute alloy can keep a moment here and really be no ferromagnet, as Co₄₅Y₅₅ did, with 0.12 T. Moduli for which DFT relaxed the atoms under strain, as here, weren't compared with measurements. In those that were, a learned potential proposed how the atoms shift, which relaxes them less fully, and so gives stiffer values. So this record's method is probably further below measured moduli, on average, than that comparison shows.", "properties": {"density": {"bar": "missed, with an error in a change of 9%, against a bar of 5.5% and 80% for predicting no change", "least_change_taken_as_resolved": "10%"}, "Young's modulus": {"bar": "unchecked", "least_change_taken_as_resolved": "22%"}}}, "atoms_in_the_cell": {"Cu": 22, "Ti": 22, "Y": 26, "Zr": 29}, "density_g_per_cm3": 5.769, "youngs_modulus_gpa": 49.939, "mean_coordination": 12.0, "mean_bond_length_angstrom": 3.117, "formation_energy_ev_per_atom": 0.063, "bulk_modulus_gpa": 75.928, "shear_modulus_gpa": 17.959, "failures": [], "structure_from_the_learned_potential": {"cubic_cell_side_angstrom": 12.908, "positions_angstrom": {"Cu": [[4.779, 11.573, 0.577], [12.062, 0.445, 11.305], [4.472, 8.838, 1.368], [0.072, 1.994, 2.269], [0.997, 5.072, 10.434], [11.421, 5.4, 10.534], [8.001, 9.949, 4.731], [2.58, 12.533, 5.271], [4.761, 6.448, 6.767], [7.708, 2.325, 3.784], [2.402, 9.996, 5.297], [9.418, 6.144, 6.888], [11.001, 1.568, 0.636], [7.234, 12.126, 0.687], [8.835, 4.271, 2.961], [7.896, 9.803, 12.813], [4.087, 2.776, 1.309], [1.703, 3.88, 1.177], [8.35, 12.312, 2.986], [9.794, 6.362, 1.905], [5.694, 5.858, 11.849], [6.303, 0.031, 7.741]], "Ti": [[11.971, 7.368, 2.726], [0.355, 11.314, 6.177], [6.687, 2.736, 7.405], [0.8, 5.204, 3.249], [11.434, 9.888, 10.388], [7.12, 5.401, 7.631], [8.33, 11.014, 7.239], [0.128, 7.617, 10.713], [1.777, 1.066, 10.002], [12.81, 9.96, 3.67], [0.102, 0.256, 4.345], [3.758, 11.922, 10.909], [3.628, 8.871, 7.247], [4.599, 4.312, 8.31], [9.384, 4.471, 9.063], [7.877, 6.605, 10.075], [2.235, 3.498, 8.591], [12.862, 12.218, 8.737], [11.008, 10.587, 7.662], [2.732, 10.188, 12.802], [8.583, 1.748, 8.427], [3.105, 9.344, 9.905]], "Y": [[3.433, 3.7, 11.547], [9.429, 4.643, 12.477], [5.631, 0.731, 2.906], [12.414, 12.228, 1.552], [10.137, 7.795, 12.181], [2.246, 0.712, 0.269], [3.052, 7.069, 11.917], [1.048, 7.516, 5.458], [2.484, 2.276, 3.517], [4.753, 7.953, 4.382], [12.778, 3.081, 12.131], [6.802, 3.594, 10.573], [11.845, 2.469, 9.061], [7.103, 12.456, 10.616], [5.863, 4.298, 4.765], [8.067, 6.818, 4.126], [2.956, 11.235, 2.872], [1.95, 8.032, 2.287], [6.97, 7.184, 0.895], [5.401, 11.154, 5.58], [9.707, 9.48, 2.261], [4.212, 1.64, 6.301], [3.976, 5.467, 2.023], [9.904, 11.727, 12.545], [10.61, 8.529, 5.631], [12.483, 5.315, 7.672]], "Zr": [[9.937, 12.413, 9.322], [2.888, 11.754, 8.028], [8.411, 1.636, 1.185], [2.652, 4.739, 5.904], [2.387, 6.569, 8.59], [12.74, 9.265, 0.381], [10.55, 7.636, 8.864], [11.353, 4.049, 2.102], [12.907, 6.087, 0.346], [12.665, 3.141, 5.131], [4.601, 1.467, 9.44], [5.267, 7.321, 9.4], [10.391, 1.476, 3.612], [11.052, 0.688, 6.542], [8.364, 9.545, 9.905], [5.49, 9.443, 11.753], [0.86, 11.238, 11.145], [6.48, 10.262, 2.403], [8.032, 0.502, 5.648], [11.067, 5.565, 4.716], [7.283, 8.306, 7.062], [1.157, 1.313, 7.021], [0.55, 9.178, 8.241], [5.622, 10.362, 8.723], [10.471, 11.473, 4.626], [9.216, 3.45, 5.991], [6.633, 3.868, 1.36], [9.518, 1.793, 11.196], [5.504, 1.142, 12.649]]}}, "structure_relaxed_by_dft": {"cubic_cell_side_angstrom": 12.872, "positions_angstrom": {"Cu": [[4.871, 11.605, 0.558], [12.038, 0.38, 11.21], [4.413, 8.851, 1.423], [0.128, 1.828, 2.293], [0.879, 4.997, 10.356], [11.252, 5.243, 10.44], [7.918, 9.825, 4.644], [2.702, 12.479, 5.385], [4.665, 6.531, 6.713], [7.965, 2.55, 3.79], [2.375, 10.036, 5.28], [9.218, 6.06, 6.602], [11.032, 1.404, 0.662], [7.305, 12.122, 0.701], [8.61, 4.48, 2.565], [7.929, 9.769, 12.708], [4.057, 2.797, 1.426], [1.614, 3.751, 1.243], [8.342, 12.177, 2.992], [9.888, 6.395, 1.826], [5.42, 5.827, 11.88], [6.466, 0.134, 7.738]], "Ti": [[11.975, 7.456, 2.714], [0.392, 11.269, 6.429], [6.859, 2.958, 7.263], [0.861, 5.199, 3.214], [11.248, 9.861, 10.435], [6.895, 5.579, 7.602], [8.32, 10.907, 7.205], [12.731, 7.364, 10.45], [1.746, 1.169, 10.025], [12.797, 10.123, 4.035], [0.297, 0.05, 4.383], [3.754, 12.015, 10.94], [3.577, 8.942, 7.218], [4.593, 4.317, 8.41], [9.163, 4.49, 8.989], [7.594, 6.574, 10.242], [2.172, 3.525, 8.562], [0.027, 12.128, 8.854], [10.921, 10.21, 7.846], [2.777, 10.312, 12.81], [8.576, 1.77, 8.372], [3.188, 9.357, 9.907]], "Y": [[3.339, 3.785, 11.573], [9.378, 4.557, 12.419], [5.772, 0.902, 2.983], [12.608, 11.914, 1.499], [9.985, 7.698, 12.106], [2.265, 0.815, 0.279], [2.741, 7.221, 11.91], [1.146, 7.448, 5.47], [2.561, 2.214, 3.608], [4.7, 8.004, 4.366], [12.649, 3.023, 12.087], [6.704, 3.587, 10.48], [11.69, 2.502, 8.995], [7.063, 12.32, 10.624], [5.881, 4.326, 4.535], [8.072, 6.955, 4.005], [3.112, 11.38, 2.874], [1.836, 8.313, 2.381], [6.914, 7.106, 0.848], [5.486, 11.174, 5.505], [9.8, 9.534, 2.177], [4.317, 1.656, 6.414], [3.816, 5.562, 1.963], [9.931, 11.756, 12.472], [10.654, 8.409, 5.643], [12.367, 5.385, 7.588]], "Zr": [[9.908, 12.349, 9.138], [2.917, 11.763, 8.12], [8.498, 1.654, 1.32], [2.777, 4.726, 5.85], [2.411, 6.545, 8.514], [12.843, 9.001, 0.046], [10.025, 7.4, 8.789], [11.271, 3.909, 2.189], [12.805, 6.005, 0.378], [12.796, 3.123, 5.116], [4.611, 1.437, 9.502], [5.165, 7.315, 9.425], [10.541, 1.209, 3.592], [11.141, 0.64, 6.484], [8.233, 9.46, 9.863], [5.474, 9.344, 11.768], [0.894, 11.095, 11.115], [6.524, 10.148, 2.295], [8.113, 0.627, 5.609], [11.161, 5.554, 4.569], [7.236, 8.31, 7.018], [1.178, 1.273, 7.075], [0.694, 9.085, 8.268], [5.65, 10.446, 8.58], [10.198, 11.288, 4.901], [9.47, 3.449, 5.967], [6.484, 3.852, 1.087], [9.35, 1.713, 11.162], [5.584, 1.181, 12.67]]}}, "run_times": ["tight r²SCAN relaxation in our DFT code, 6 runs (99 to 101 atoms): 53 to 124 s each on 16 vCPUs (AMD EPYC).", "r²SCAN relaxations in our DFT code at a strain of each sign, 18 runs (99 to 101 atoms): 107 to 295 s each on 16 vCPUs (AMD EPYC, Intel Xeon)."]}